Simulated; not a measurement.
{"formula": "Zn5Al4", "space_group": "I4/mmm", "property": "relaxed structure and formation energy", "method": {"name": "r²SCAN", "program": "dft", "known_error": "On alloys and other crystals with few anions or none in our tests, it missed measured formation enthalpies by 0.05 eV per atom and volumes by 1.5% on average. Its competing phases and elements may have used any of our builds. Put on one zero, their energies agreed within 0.13 meV per atom in nine of ten, but about one magnetic run in fifty ended in another state."}, "notes": ["A learned potential took the relaxation's first steps, and DFT finished it. No distortion of lower symmetry was looked for, except any that an order of spins or orbitals brings, so the crystal may be unstable against one.", "The hull is built from a list of measured and predicted phases of these elements, in the same method. Most of those were relaxed by a learned potential and then loosely by DFT, which in a few left the potential's cell as it was.", "The states at the Fermi level are averaged over about 0.1 eV.", "A label such as Zn1 counts that element's sites, in the structure's order.", "The formation energy is relative to hcp Zn and fcc Al."], "values": {"formation_energy_eV_per_atom": 0.047, "energy_above_hull_meV_per_atom": 47, "cohesive_energy_eV_per_atom": 2.37, "band_gap_eV": 0.0, "states_at_fermi_level_per_eV_per_atom": 0.27, "unenhanced_sommerfeld_coefficient_mJ_per_K2_per_mol_of_atoms": 0.64, "density_g_per_cm3": 5.26, "volume_Å3_per_atom": 15.25, "magnetic_order": "none", "dimensions_of_bonding": 3, "is_polar": false, "nearest_neighbours_Å": {"Zn–Zn": 2.76, "Al–Al": 2.78, "Zn–Al": 2.78}, "neighbours": {"Zn1": "8 Al at 2.78 Å and 4 Zn at 2.80 Å [cuboctahedron]", "Zn2": "6 Zn (1 at 2.76, 4 at 2.77 and 1 at 2.80 Å) and 6 Al at 2.79 Å [cuboctahedron]", "Al": "4 Al (2 at 2.78 and 2 at 2.79 Å) and 8 Zn (2 at 2.78 and 6 at 2.79 Å) [cuboctahedron]"}, "lowest_mixture_of_other_formulas": [{"formula": "Zn", "share_of_atoms": 0.556}, {"formula": "Al", "share_of_atoms": 0.444}], "energy_above_that_mixture_meV_per_atom": 47}, "structure": {"cell": {"a": 8.369, "c": 3.92}, "sites": [["Zn", "2a", 0, 0, 0], ["Zn", "8i", 0.335, 0, 0], ["Al", "8h", 0.3331, 0.3331, 0]], "relaxed_in": "r²SCAN", "before_relaxation": {"source": "a calculated one from the Alexandria database", "space_group": "I4/mmm", "cell": {"a": 8.461, "c": 3.992}, "sites": [["Zn", "2a", 0, 0, 0], ["Zn", "8i", 0.3354, 0, 0], ["Al", "8h", 0.333, 0.333, 0]]}}, "notes_on_the_results": {"notes": ["Another structure of this formula, one from Alexandria in space group I4/mmm too but with its atoms arranged differently, lies 7 meV per atom below the crystal. That structure has a formation energy of 0.040 eV per atom and 15.1 Å³ per atom, and is listed with 9 atoms in its primitive cell. On its own mesh of k-points, that structure's gap is zero in r²SCAN.", "No lower state came from starting with parallel spins."]}, "run_times": {"relaxation_and_ground_state": ["The learned potential PET-MAD, first guess at the structure, which DFT may not use (9 atoms): 10 s on 4 vCPUs (AMD EPYC).", "r²SCAN single point, 5 runs (9 atoms): from 6 s (81 k-points, spin-polarised) to 17 s (648 k-points) on 4 vCPUs, summing to 50 s.", "r²SCAN relaxation (9 atoms, 320 k-points, 6 steps): 11 s on 4 vCPUs (AMD EPYC).", "r²SCAN relaxation (9 atoms, 648 k-points, 4 steps): 17 s on 16 vCPUs (Intel Xeon).", "r²SCAN single point with band energies (9 atoms, 320 k-points, bands at 159 k-points): 5 s on 16 vCPUs (AMD EPYC).", "Together these used 11 vCPU-minutes."]}}